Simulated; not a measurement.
{"formula": "FrRa2Cr2F11", "space_group": "I4/mmm", "property": "band gap", "method": {"name": "HSE06, without phonons or spin–orbit coupling, but for the values that name the coupling", "program": "dft", "known_error": "In our tests on 44 magnetic insulators of 3d metals, HSE06 missed the measured gap, mostly an edge of absorption, by 0.7 eV on average, and was usually too wide."}, "notes": ["Excitations within a partly filled d shell can absorb light far below this gap.", "That is with the moments along c, and is only an estimate, since a magnet's band edges may be other states in the two methods.", "Coordinates of k are in the reciprocal axes of the conventional cell.", "The remaining notes are on the crystal's structure and ground state.", "Nearly all the compounds of Fr and Ra from which the hull is built are copies of like elements' compounds, so a missing competing phase is likelier than usual.", "r²SCAN+U can choose the wrong magnetic order, or give one to a crystal that really has none."], "values": {"band_gap_eV": 5.86, "gap_type": "indirect, but nearly direct", "valence_top_at": "zone-boundary point k = (0.5, 0.5, 0)", "conduction_bottom_at": "zone-boundary point k = (0, 0, 1)", "least_direct_gap_eV": 5.89, "least_direct_gap_at": "zone-boundary point k = (0, 0, 1)", "band_gap_with_spin_orbit_eV": 5.86, "sizes_of_the_largest_moments_within_atomic_spheres_μB": {"Cr": 2.42}}, "structure": {"cell": {"a": 6.178, "c": 15.324}, "sites": [["Fr", "2a", 0, 0, 0], ["Ra", "4d", 0, 0.5, 0.25], ["Cr", "4e", 0, 0, 0.3745], ["F", "2b", 0, 0, 0.5], ["F", "4e", 0, 0, 0.2498], ["F", "16m", 0.2185, 0.2185, 0.3671]], "relaxed_in": "r²SCAN+U (U = 1 eV on Cr)", "starting_structure": "a guess, made by putting other elements into another crystal's structure, with its cell estimated from like compounds, by learned potentials and a fit to DFT's volumes"}, "ground_state": {"method": "r²SCAN+U", "program": "dft", "energy_above_hull_meV_per_atom": 0, "band_gap_eV": 4.09, "band_gap_with_spin_orbit_eV": 4.08, "magnetic_order": "antiferromagnetic"}, "notes_on_the_results": {"notes": ["Spin–orbit coupling doesn't change the gap in r²SCAN+U on this structure, and so is taken not to change HSE06's."]}, "run_times": {"this_property": ["HSE06 single point with band energies (16 atoms, 3×3×3 k-mesh, bands at 4 k-points, spin-polarised): 47 s on 32 vCPUs (Intel Xeon)."]}}